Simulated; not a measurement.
{"formula": "YCo3", "space_group": "Cmcm", "property": "orbital make-up of the electronic states", "method": {"name": "r²SCAN, with Löwdin's projections of the states", "program": "our DFT code", "known_error": "In our tests on 61 crystals, our DFT code and VASP agreed within 0.05 eV on a centre and 1 point on a share nine times in ten, but another choice of orbitals often changes a share by 10 to 60% of itself, and typically moves a centre by 0.1 eV, or by 0.3 for an early metal's d and 0.7 for a metal's p."}, "notes": ["Our DFT code projects the states on free atoms' orbitals, made orthogonal by Löwdin's method, and our own script averages over energy, so counts and shares are approximate.", "A shell's centre is the mean energy of the middle 80% of its filled states, over all its element's atoms, and its marks are the means around their 10% and 90% points. Its count includes its share of the bonds, so a formally empty shell has one too.", "Energies are from the Fermi level, and states are counted down to −12 eV, or −17 for Y 4d. A shell may have gaps between its marks, so its centre is a mean and needn't be a level. Weight in a distant band can pull a mark far out, and the centre too.", "Densities of states are of both spins, and are converged to about 5%, except beside narrow peaks and in dips. Those at the Fermi level are averaged over about 0.1 eV, so beside a steep edge they take in its tail.", "The rest of the states lies in shells that aren't named, such as most elements' outer s, or in no orbital, as between the atoms. Most metals' empty p shells aren't projected on, so their neighbours' counts and shares take in part of that weight.", "The d shell of Y is wide enough to take in part of the neighbours' states, so its weight in the filled states and at the Fermi level can be too high.", "The remaining notes are on the crystal's structure and ground state.", "r²SCAN puts the magnetic metals Cr, Fe and Co too low in energy beside many of their compounds, so one that has been made can seem unstable, most of all where that element is among its competing phases.", "r²SCAN can give a metal moments that are too large, or that the real one lacks, and can choose the wrong order."], "structure": {"cell": {"a": 4.889, "b": 8.975, "c": 16.074}, "sites": [["Y", "4c", 0, 0.3559, 0.25], ["Y", "8f", 0, 0.3371, 0.0384], ["Co", "4a", 0, 0, 0], ["Co", "4c", 0, 0.0258, 0.25], ["Co", "4c", 0, 0.6884, 0.25], ["Co", "8f", 0, 0.1566, 0.629], ["Co", "16h", 0.2466, 0.0927, 0.1274]], "relaxed_in": "r²SCAN", "starting_structure": "a calculated one from the Materials Project"}, "values": {"filled_shells": {"Y 4d": {"electrons_per_atom": 2.4, "centre_eV": -2.53, "lower_mark_eV": -4.8, "upper_mark_eV": -0.6}, "Co 3d": {"electrons_per_atom": 7.8, "centre_eV": -2.56, "lower_mark_eV": -4.2, "upper_mark_eV": -0.9}}, "states_at_the_fermi_level_per_eV_per_atom": 0.65, "mean_states_per_eV_per_atom_in_ranges_from_the_fermi_level": {"−1.5 to 0 eV": 0.98, "−0.3 to 0 eV": 0.8, "0 to 0.3 eV": 0.76, "0 to 1.5 eV": 1.03}, "shares_at_the_fermi_level_percent": {"Co 3d": 67, "Y 4d": 16, "the rest": 17}, "states_at_the_fermi_level_per_eV_per_atom_of_its_element": {"Y 4d": 0.41, "Co 3d": 0.58}}, "ground_state": {"method": "r²SCAN", "program": "our DFT code", "energy_above_hull_meV_per_atom": 39, "magnetic_order": "ferromagnetic"}, "notes_on_the_results": {"notes": ["Within 1.5 eV of the Fermi level the density of states, per eV and atom and averaged over about 0.1 eV, is highest (1.76) at the lower end of that range. Within 1.5 eV of the Fermi level it is lowest (0.63) at −0.75 eV.", "The remaining notes are on the crystal's structure and ground state.", "The crystal's relaxation began in space group P6_3/mmc with 24 atoms in the primitive cell, and didn't keep that symmetry."]}, "run_times": {"this_property": ["Our DFT code, r²SCAN single point with density of states (24 atoms, 192 k-points, 900-point k-mesh for the density of states, spin-polarised): 14 min on 16 vCPUs (AMD EPYC)."]}}